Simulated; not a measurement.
{"formula": "CoBr2", "space_group": "P-3m1", "property": "relaxed structure and ground state", "method": {"name": "MS2", "program": "VASP 6.6.1", "in_general": "The crystal is relaxed with density functional theory in VASP, a plane-wave PAW code, using MS2, a meta-GGA functional, with spin. DFT starts from a learned potential's guess (PET-MAD or PET-OMat) where that lies near the starting structure, and from the starting structure too where the guess goes far. A few collinear magnetic orders are tried wherever a moment survives, and the relaxation keeps the starting symmetry unless such an order lowers it. All this is at 0 K, for perfectly ordered crystals, without zero-point energy, spin–orbit coupling, a Hubbard U or long-range dispersion forces. VASP gives the energies, forces and stresses, and our own optimiser moves the atoms and the cell, with the stress corrected for the finite cutoff. In our tests, runs on one structure settled in states up to 0.17 eV per atom apart, and volumes were up to 8% too small."}, "structure": {"cell": {"a": 3.747, "c": 6.476}, "sites": [["Co", "1a", 0, 0, 0], ["Br", "2d", "1/3", "2/3", 0.218]], "relaxed_in": "MS2", "starting_structure": "a calculated one from the Materials Project", "before_relaxation": {"space_group": "P-3m1", "cell": {"a": 3.743, "c": 6.413}, "sites": [["Co", "1a", 0, 0, 0], ["Br", "2d", "1/3", "2/3", 0.222]]}}, "values": {"volume_Å3_per_atom": 26.25, "density_g_per_cm3": 4.61, "formation_energy_eV_per_atom": -0.57, "band_gap_eV": 1.65, "least_direct_gap_eV": 1.7, "magnetic_order": "antiferromagnetic", "net_spin_moment_μB_per_formula_unit": 0.0, "largest_atomic_spin_moment_μB": 2.58}, "measured": ["Measured at an unlisted temperature: a = 3.728 Å and c = 6.169 Å (Wilkinson et al., Physical Review, 1959; COD 9016149). The relaxed volume is 6.0% larger. Only the cell is compared, since that entry's coordinates are uncertain."], "notes_on_the_results": {"notes": ["Relaxed CoBr₂: space group P-3m1, 3 atoms in the primitive cell, 26.25 Å³ per atom, 4.61 g/cm³", "Neighbours: Co has 6 Br at 2.58 Å [CoBr₆ octahedron]. Br has 3 Co at 2.58 Å. The shortest Co–Co distance is 3.75 Å.", "The strongest bonds, judged by their lengths, form layers, and the shortest contact between those is Br–Br at 4.24 Å.", "Formation energy: −0.570 eV per atom, from ferromagnetic fcc Co (space group Fm-3m, not its usual form) and solid Br₂ (space group Cmce).", "Magnetism: antiferromagnetic, with no net moment. Spins are opposed in 1/3 of the Co–Co pairs at 3.75 Å. The spins form (100) layers 3.2 Å apart, two up and two down. The moments within atomic spheres, whose radii are about 0.4 of each atom's shortest bond and so grow with it, are Co ±2.58; Br ±0.12 and ±0.04 μB.", "This is the lowest state found from eight collinear starts. On the structure relaxed from parallel spins, rougher runs with fewer k-points give the states these energies in meV per Co, by the share of Co–Co pairs that are opposed: this order (1/3 at 3.75 Å, 2/3 at 6.49 Å and none at 6.60 Å), −3.1; 2/3 at 3.75 Å, 1/3 at 6.49 Å and none at 6.60 Å, −1.7; none at 3.75 Å, none at 6.49 Å and all at 6.60 Å, −1.3; 2/3 at 3.75 Å, 1/3 at 6.49 Å and all at 6.60 Å, −1.1; parallel, 0. With each relaxed and with the full k-points, this state lies 2.8 meV per Co below parallel spins. The list leaves out further states, from +1.4 up.", "Band gap (MS2): 1.65 eV, indirect. The least direct gap is 1.70 eV. That is in the zone of the magnetic cell, which is 4 times as large as the crystal's primitive cell and folds its bands."]}, "run_times": {"this_calculation": ["VASP, MS2 single point, 9 runs (light settings): from 36 s (3 atoms, 75 k-points) to 4.5 min (6 atoms, 36 k-points, spin-polarised) on 4 vCPUs, summing to 20 min.", "VASP, MS2 single point, 3 runs (12 atoms, spin-polarised, light settings): from 4.1 min (36 k-points) to 6.5 min (48 k-points) on 16 vCPUs, summing to 16 min.", "The learned potential PET-OMat, finite-difference Hessian to precondition DFT's relaxation, 4 runs: from 7 s (3 atoms) to 8 s (6 atoms) on 4 vCPUs (Intel Xeon), summing to 31 s.", "VASP, MS2 relaxation, 4 runs (spin-polarised): from 8.0 min (3 atoms, 288 k-points, 5 steps) to 50 min (12 atoms, 72 k-points, 5 steps) on 16 vCPUs (AMD EPYC), summing to 87 min.", "VASP, MS2 single point with band energies (12 atoms, 72 k-points, bands at 105 k-points, spin-polarised): 45 min on 16 vCPUs (AMD EPYC).", "Together these used 41 vCPU-hours."]}}